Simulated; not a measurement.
{"formula": "Ba2CoN2", "space_group": "C2/m", "property": "refractive index and optical absorption", "method": {"name": "r²SCAN by independent particles, moved to HSE06's gap, without excitons, local fields, phonons or spin–orbit coupling", "program": "dft", "known_error": "We have no test on magnets, and in our tests on 54 other crystals with direct gaps over 1.2 eV, it missed the refractive index measured below the gap by 3% on average."}, "notes": ["HSE06 can open a false gap in a magnetic chalcogenide, pnictide or intermetallic compound of V, Cr, Fe, Co or Ni that is really a metal, or make a real gap far too wide: in one of our tests three times the measured one.", "The onsets share the error of HSE06's gap. In our tests on 44 magnetic insulators of 3d metals, HSE06 missed the measured gap, mostly an edge of absorption, by 0.7 eV on average, and was usually too wide.", "Coordinates of k are in the reciprocal axes of the conventional cell.", "The remaining notes are on the crystal's structure and ground state.", "r²SCAN can choose the wrong magnetic order, or give one to a crystal that really has none."], "caution": "Some of these results are doubtful; see the notes after them.", "values": {"refractive_index_at_long_wavelengths": 2.97, "electronic_permittivity": 8.85, "refractive_index_at_589_nm": 2.76, "refractive_index_at_589_nm_by_polarisation": {"along b": 2.35, "nearly perpendicular to the ab plane": 2.77, "at 6° from a": 3.12}, "birefringence_at_long_wavelengths": 0.704, "birefringence_at_589_nm": 0.776, "abbe_number": null, "onset_of_direct_absorption_at_1_per_μm_eV": 1.52, "onset_above_band_gap_eV": 0.35, "onset_of_direct_absorption_at_10_per_μm_eV": 1.69, "direct_absorption_at_589_nm_per_μm": 22, "efficiency_of_an_ideal_solar_cell_0.5_μm_thick_by_direct_absorption_percent": 24.7}, "structure": {"cell": {"a": 11.787, "b": 5.692, "c": 7.65, "beta": 127.31}, "sites": [["Ba", "4i", 0.0659, 0, 0.3018], ["Ba", "4i", 0.3142, 0, 0.908], ["Co", "4i", 0.3743, 0, 0.3737], ["N", "4i", 0.194, 0, 0.1138], ["N", "4i", 0.4779, 0, 0.6701]], "relaxed_in": "r²SCAN", "starting_structure": "a calculated one from the Alexandria database"}, "ground_state": {"method": "r²SCAN", "program": "dft", "energy_above_hull_meV_per_atom": 45, "magnetic_order": "antiferromagnetic"}, "notes_on_the_results": {"notes": ["Every transition is moved up by 1.02 eV, which makes the least direct gap 1.28 eV, as in HSE06. The band gap in HSE06 is 1.17 eV, and without phonons nothing is absorbed between the two.", "The transition across r²SCAN's least direct gap, at the zone-boundary point k = (1, 0, −0.5), is forbidden or nearly so: its Kane energy 2|p|²/m is under 0.01 eV. The first transition at that point whose mean Kane energy is 1 eV or more lies 2.51 eV higher.", "Some polarisation reaches 1 per μm at 1.42 eV, and at 1.59 eV all of them do, a spread of 0.17 eV. The first polarisation lies nearly perpendicular to the bc plane and the last along b, 90° apart.", "Up to 8 eV, the mean ε₂, smoothed by 0.1 eV, has peaks of 8.9 at 1.9 eV and 7.9 at 4.0 eV.", "Light of 589 nm lies above the direct gap, so the index there is the real part of a complex one, which we haven't tested and which can change fast with the wavelength. The mean index doesn't rise from 656 nm to 486, where it is 3.38 and 2.88, so it has no Abbe number.", "Sunlight (AM1.5G) offers 41.4 mA/cm² above the band gap of 1.17 eV, of which a film 500 nm thick on a mirror, with no reflection at its front, absorbs 30.9 by direct transitions. With only the radiative loss of a perfect absorber with that gap, a film's efficiency would be 24.7%. That is as uncertain as the absorption near the edge.", "The shift exceeds the gap that it corrects, so the strength of the absorption near the edge is uncertain. Where that absorption is strong, the index is uncertain too, even at long wavelengths. In a magnet one shift for all transitions is crude, and those within an ion's own shell, which colour many such crystals, are missing.", "The remaining notes are on the crystal's structure and ground state.", "Another structure of this formula, one from the Materials Project in space group I4/mmm, lies 20 meV per atom below the crystal.", "Calculated moments can open a gap as narrow as this crystal's in one that is really a metal, as r²SCAN's do in TaSe₂, though a real gap may also be wider."]}, "run_times": {"this_property": ["HSE06 single point with band energies (10 atoms, 36 k-points, bands at 4 k-points, spin-polarised): 42 s on 16 vCPUs (AMD EPYC).", "r²SCAN single point with independent-particle optics (10 atoms, 200 k-points, 100-point k-mesh for the optics, 117 bands, k·p interpolation between the k-points, spin-polarised): 58 s on 16 vCPUs (AMD EPYC).", "r²SCAN single point with independent-particle optics (10 atoms, 200 k-points, 1 k-point for the optics, 43 empty bands, spin-polarised): 54 s on 16 vCPUs (AMD EPYC).", "Together these used 41 vCPU-minutes."]}}